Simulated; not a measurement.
{"formula": "Co3IrTe8", "space_group": "C2/m", "property": "band gap", "method": {"name": "HSE06, without phonons or spin–orbit coupling, but for the values that name the coupling", "program": "dft", "known_error": "In our tests HSE06 closed several narrow gaps, of up to 0.3 eV, and an optical one of 0.75 eV. A zero can also be false where the real crystal has a lower symmetry."}, "notes": ["The calculation keeps the crystal's symmetry, so it could miss a gap that needs orbitals or charges to order, or atoms to pair."], "values": {"band_gap_eV": 0.0, "band_gap_with_spin_orbit_eV": 0.0}, "structure": {"cell": {"a": 11.052, "b": 7.592, "c": 8.595, "beta": 130.01}, "sites": [["Co", "2a", 0, 0, 0], ["Co", "4f", 0.25, 0.25, 0.5], ["Ir", "2b", 0, 0.5, 0], ["Te", "4i", 0.0486, 0, 0.3326], ["Te", "4i", 0.4491, 0, 0.6564], ["Te", "8j", 0.2083, 0.242, 0.172]], "relaxed_in": "r²SCAN+rVV10", "starting_structure": "a calculated one from the Alexandria database"}, "ground_state": {"method": "r²SCAN+rVV10", "program": "dft", "energy_above_hull_meV_per_atom": 34, "band_gap_eV": 0.0, "band_gap_with_spin_orbit_eV": 0.0, "magnetic_order": "none"}, "notes_on_the_results": {"notes": ["When HSE06 is made self-consistent with spin–orbit coupling, there is still no gap."]}, "run_times": {"this_property": ["HSE06 single point with band energies (12 atoms, 60 k-points, bands at 11 k-points): 44 s on 16 vCPUs (AMD EPYC).", "HSE06 single point (12 atoms, 60 k-points): 27 s on 16 vCPUs (AMD EPYC).", "r²SCAN+SOC single point with band energies (12 atoms, 100 k-points, with a search for the band edges over many further k-points): 45 s on 16 vCPUs (AMD EPYC).", "HSE06+SOC single point with band energies (12 atoms, 60 k-points, bands at 3 k-points): 7.0 min on 16 vCPUs (AMD EPYC).", "r²SCAN single point (12 atoms, 32 k-points): 10 s on 4 vCPUs (AMD EPYC).", "r²SCAN single point (12 atoms, 336 k-points): 16 s on 16 vCPUs (AMD EPYC).", "r²SCAN single point with band energies (12 atoms, 180 k-points, bands at 220 k-points): 25 s on 16 vCPUs (AMD EPYC).", "Together these used 2.6 vCPU-hours."]}}